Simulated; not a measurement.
{"subject": "Diffusion of Mn along the coherent interface of Cu(111) with two sheets of h-BN", "series": ["Solutes and the host's own atoms diffusing along the coherent interface of Cu(111) with two sheets of h-BN, in which the moving element changes", "Diffusion of Mn along interfaces of Cu (fcc), in which the liner or cap changes"], "method": "Plane-wave PAW r²SCAN+rVV10, at a cutoff of 510 eV, with no spin–orbit coupling, zero-point energy, tunnelling or entropy. The periodic cell has 132 sites and one defect, 8.7 Å from its images. Its size is fixed, as are the atoms at its second interface, 15.4 Å away through the Cu and 6.4 Å on the other side. The sheets were kept from sliding as a whole. The perfect crystal's cell has 108 sites, and meshes that are about as dense. A learned potential proposed the defect's forms and the hops between them, some of several atoms at once, from 4.5 Å into the Cu, where heights are negative, to 1.0 Å beyond the interface. The guest wasn't tried on the sites of the BN or inside that, where it may lie lower. An optimiser of ours then relaxed on r²SCAN+rVV10's forces the forms that might be lowest, and the forms and saddles of the lowest routes, aiming at 0.03 eV/Å, on 6 k-points and with a Gaussian smearing of 0.25 eV. Hops in which atoms pass from site to site in a ring round the cell were left out. Each relaxed hop was traced from end to end, in steps that move no atom by more than about 1 Å, so a short one may have no points but its ends and its top. No frequencies were calculated. Each energy is a single point on 37 k-points, with a search for lower electronic states, extrapolated from a smearing of 0.15 eV. There the program solves a few k-points and interpolates to the rest, and the search's trials take a coarser mesh. The other methods are such single points on r²SCAN+rVV10's deciding structures, on 37 k-points, scaled to their own volume of Cu: rev-vdW-DF2 (480 eV, lengths × 1.0138) and RPBE+D4 (480 eV, lengths × 0.998). Lengths, charges and moments are r²SCAN+rVV10's. A route is a chain of hops that carries Mn on without end, at least partly along the named direction, and its migration barrier is its highest point over that defect's lowest form. A guest and its vacancy or extra atom travel together, within about half the cell's width, so routes on which they part are left out. Each activation energy counts from the lowest state in its own cell, so where the interface binds the mover it can have a higher one than the crystal and still carry more. An activation energy adds the cost of forming that defect from the lowest state of Mn in the same cell, with the host's atoms taken from or given to the perfect crystal.", "known_errors": "In random cases without a gap, a second search, twice as hard and on another potential, changed the easiest direction's value by 0.03 eV on average (2% of the mean value), and by over 0.1 eV in 4 of 32, and the other direction's by 0.02 eV on average (1% of the mean value), and by over 0.1 eV in 3 of 32. In tests, mostly of metals' grain boundaries, a new search in a cell of about twice the area changed the easiest direction's value by 0.15 eV on average (8% of the mean value), and by over 0.1 eV in 7 of 12, and the other direction's by 0.13 eV on average (6% of the mean value), and by over 0.1 eV in 3 of 11. One ordered boundary or interface at 0 K isn't a real one, which is more disordered and has many routes.", "lab_check": "This sort missed its lab check, of activation energies along wires' interfaces. Differences between liners or caps were off by 0.39 eV, or 128% of their measured size. Real liners and caps are often amorphous, and ours are crystals.", "clean_interface": {"method": "r²SCAN+rVV10", "surface_cells_of_wire_and_partner": [1, 1], "angle_between_their_shortest_lattice_vectors_deg": 0.0, "wire_strain_percent": 0, "partner_principal_strains_percent": [0.7, 0.7], "wire_thickness_A": 15.4, "partner_thickness_A": 6.4, "wire_atoms_in_a_full_layer": 12, "wire_atoms_added_at_the_interface": 0, "wires_outer_layers": [{"atoms": 12, "spacing_from_the_partners_first_layer_A": 3.12}], "pairs_across_the_interface": {"Cu-B": {"shortest_A": 3.44}, "Cu-N": {"shortest_A": 3.13}}, "work_of_separation_J_m2": 0.53, "work_of_parting_one_layer_within_the_wire_J_m2": 3.28, "found_by": "learned potentials' searches over translations and the number of the wire's atoms, with the lowest forms relaxed in r²SCAN+rVV10. The orientation and termination were chosen, and the interface was kept sharp."}, "doubts": ["Some of these results are doubtful; see the notes after them."], "in_the_perfect_crystal": [{"defect": "Mn on a site", "searched": {"PET-OMAT": {"starts": 5, "forms": 1}, "r²SCAN+rVV10": {"forms": 1}}, "forms": [{"form": "A", "Mn": {"neighbours_A": {"Cu": [2.55, 2.55, 2.55, 2.55, 2.55, 2.55, 2.55, 2.55, 2.55, 2.55, 2.55, 2.55]}, "next_atom_beyond_those_A": 3.56, "Voronoi_volume_A3": 11.7, "from_the_nearest_Cu_site_A": 0.0, "Bader_charge_e": 0.7, "moment_muB": 3.83}, "over_the_lowest_form_eV": {"r²SCAN+rVV10": 0.0}}], "lowest_form_over_the_lowest_state_of_Mn_here_eV": {"r²SCAN+rVV10": 0.0, "rev-vdW-DF2": 0.0, "RPBE+D4": 0.0}}, {"defect": "Mn in place of Cu, with one Cu vacancy", "searched": {"PET-OMAT": {"starts": 20, "forms": 7, "paths": 23}, "r²SCAN+rVV10": {"forms": 8, "paths": 2, "further_tops_looked_at": 6}}, "forms": [{"form": "A", "Mn": {"neighbours_A": {"Cu": [2.51, 2.51, 2.51, 2.51, 2.54, 2.54, 2.59, 2.59, 2.59, 2.59, 2.63]}, "next_atom_beyond_those_A": 3.43, "Voronoi_volume_A3": 12.8, "from_the_nearest_Cu_site_A": 0.12, "Bader_charge_e": 0.72, "moment_muB": 3.93}, "emptiest_Cu_site_before_it_was_emptied": {"neighbours_A": {"Cu": [2.52, 2.52, 2.52, 2.52, 2.52, 2.52, 2.52, 2.52, 2.52, 2.52, 2.52, 2.52]}, "next_atom_beyond_those_A": 3.56, "Voronoi_volume_A3": 11.3}, "nearest_atom_to_that_site_now_A": 2.39, "Mn_to_that_A": 2.39, "over_the_lowest_form_eV": {"r²SCAN+rVV10": 0.0}}, {"form": "B", "Mn": {"neighbours_A": {"Cu": [2.55, 2.55, 2.55, 2.55, 2.55, 2.55, 2.55, 2.55, 2.55, 2.55, 2.55, 2.55]}, "next_atom_beyond_those_A": 3.55, "Voronoi_volume_A3": 11.7, "from_the_nearest_Cu_site_A": 0.01, "Bader_charge_e": 0.7, "moment_muB": 3.84}, "emptiest_Cu_site_before_it_was_emptied": {"neighbours_A": {"Cu": [2.52, 2.52, 2.52, 2.52, 2.52, 2.52, 2.52, 2.52, 2.52, 2.52, 2.52, 2.52]}, "next_atom_beyond_those_A": 3.56, "Voronoi_volume_A3": 11.3}, "nearest_atom_to_that_site_now_A": 2.48, "Mn_to_that_A": 6.16, "over_the_lowest_form_eV": {"r²SCAN+rVV10": 0.02}}, {"form": "C", "Mn": {"neighbours_A": {"Cu": [2.54, 2.54, 2.55, 2.55, 2.55, 2.55, 2.55, 2.55, 2.55, 2.55, 2.55, 2.55]}, "next_atom_beyond_those_A": 3.55, "Voronoi_volume_A3": 11.7, "from_the_nearest_Cu_site_A": 0.0, "Bader_charge_e": 0.7, "moment_muB": 3.84}, "emptiest_Cu_site_before_it_was_emptied": {"neighbours_A": {"Cu": [2.52, 2.52, 2.52, 2.52, 2.52, 2.52, 2.52, 2.52, 2.52, 2.52, 2.52, 2.52]}, "next_atom_beyond_those_A": 3.56, "Voronoi_volume_A3": 11.3}, "nearest_atom_to_that_site_now_A": 2.48, "Mn_to_that_A": 5.63, "over_the_lowest_form_eV": {"r²SCAN+rVV10": 0.04}}, {"form": "D", "Mn": {"neighbours_A": {"Cu": [2.54, 2.54, 2.54, 2.54, 2.54, 2.54, 2.54, 2.54, 2.55, 2.55, 2.55, 2.55]}, "next_atom_beyond_those_A": 3.55, "Voronoi_volume_A3": 11.6, "from_the_nearest_Cu_site_A": 0.0, "Bader_charge_e": 0.69, "moment_muB": 3.81}, "emptiest_Cu_site_before_it_was_emptied": {"neighbours_A": {"Cu": [2.52, 2.52, 2.52, 2.52, 2.52, 2.52, 2.52, 2.52, 2.52, 2.52, 2.52, 2.52]}, "next_atom_beyond_those_A": 3.56, "Voronoi_volume_A3": 11.3}, "nearest_atom_to_that_site_now_A": 2.48, "Mn_to_that_A": 3.56, "over_the_lowest_form_eV": {"r²SCAN+rVV10": 0.05}}], "lowest_form_over_the_lowest_state_of_Mn_here_eV": {"r²SCAN+rVV10": 1.23, "rev-vdW-DF2": 1.11, "RPBE+D4": 1.69}, "main_hops": [{"hop": 1, "between_forms": ["A", "A"], "atoms_that_move_A": [["Mn", 2.27]], "Mn_at_the_top": {"neighbours_A": {"Cu": [2.38, 2.38, 2.38, 2.39, 2.73, 2.73, 2.74, 2.74]}, "next_atom_beyond_those_A": 3.28, "Voronoi_volume_A3": 14.6, "Bader_charge_e": 0.8, "moment_muB": 4.11}, "top_over_its_two_ends_eV": {"r²SCAN+rVV10": [0.62, 0.62]}, "top_over_the_lowest_form_eV": {"r²SCAN+rVV10": 0.62}}, {"hop": 2, "between_forms": ["D", "A"], "atoms_that_move_A": [["Cu", 2.43]], "Cu_at_the_top": {"neighbours_A": {"Cu": [2.32, 2.32, 2.34, 2.34, 2.67, 2.71, 2.74], "Mn": [2.69]}, "next_atom_beyond_those_A": 3.25, "Voronoi_volume_A3": 14.2, "Bader_charge_e": 0.04, "moment_muB": 0.02}, "top_over_its_two_ends_eV": {"r²SCAN+rVV10": [0.73, 0.78]}, "top_over_the_lowest_form_eV": {"r²SCAN+rVV10": 0.78}}], "lowest_route_in_any_direction": {"hops_in_a_repeat": 5, "repeat_A": 2.52, "highest_hop": 2, "migration_barrier_eV": {"r²SCAN+rVV10": 0.78, "rev-vdW-DF2": 0.69, "RPBE+D4": 0.77}}}, {"defect": "Mn as an interstitial, or on a site beside an interstitial Cu atom", "not_calculated": "The learned potential put this defect's forms, and any routes that it found, over 1 eV above another's."}], "at_the_interface": [{"defect": "Mn on a site", "searched": {"PET-OMAT": {"starts": 10, "forms": 2}, "r²SCAN+rVV10": {"forms": 2}}, "forms": [{"form": "A", "Mn": {"height_A": -1.29, "neighbours_A": {"Cu": [2.57, 2.57, 2.57, 2.57, 2.57, 2.57, 2.69, 2.69, 2.69], "N": [2.78], "B": [3.2, 3.21, 3.21]}, "next_atom_beyond_those_A": 3.7, "Voronoi_volume_A3": 14.5, "from_the_nearest_Cu_site_A": 0.27, "Bader_charge_e": 0.72, "moment_muB": 4.16}, "over_the_lowest_form_eV": {"r²SCAN+rVV10": 0.0}}, {"form": "B", "Mn": {"height_A": -3.53, "neighbours_A": {"Cu": [2.52, 2.53, 2.53, 2.54, 2.54, 2.54, 2.54, 2.54, 2.54, 2.57, 2.57, 2.57]}, "next_atom_beyond_those_A": 3.51, "Voronoi_volume_A3": 11.7, "from_the_nearest_Cu_site_A": 0.07, "Bader_charge_e": 0.72, "moment_muB": 3.84}, "over_the_lowest_form_eV": {"r²SCAN+rVV10": 0.08}}], "lowest_form_over_the_lowest_state_of_Mn_here_eV": {"r²SCAN+rVV10": 0.0, "rev-vdW-DF2": 0.0, "RPBE+D4": 0.0}}, {"defect": "Mn in place of Cu, with one Cu vacancy", "searched": {"PET-OMAT": {"starts": 58, "forms": 26, "paths": 132}, "r²SCAN+rVV10": {"forms": 12, "paths": 5, "further_tops_looked_at": 8}}, "forms": [{"form": "A", "Mn": {"height_A": -1.31, "neighbours_A": {"Cu": [2.56, 2.56, 2.56, 2.57, 2.57, 2.57, 2.69, 2.69, 2.69], "N": [2.79], "B": [3.2, 3.21, 3.21]}, "next_atom_beyond_those_A": 3.69, "Voronoi_volume_A3": 14.5, "from_the_nearest_Cu_site_A": 0.25, "Bader_charge_e": 0.73, "moment_muB": 4.17}, "emptiest_Cu_site_before_it_was_emptied": {"height_A": -1.56, "neighbours_A": {"Cu": [2.5, 2.5, 2.5, 2.52, 2.52, 2.52, 2.52, 2.52, 2.52]}, "next_atom_beyond_those_A": 3.13, "Voronoi_volume_A3": 13.8}, "nearest_atom_to_that_site_now_A": 2.45, "Mn_to_that_A": 5.03, "over_the_lowest_form_eV": {"r²SCAN+rVV10": 0.0}}, {"form": "B", "Mn": {"height_A": -3.53, "neighbours_A": {"Cu": [2.5, 2.52, 2.53, 2.54, 2.54, 2.55, 2.55, 2.55, 2.56, 2.56, 2.57, 2.57]}, "next_atom_beyond_those_A": 3.5, "Voronoi_volume_A3": 11.7, "from_the_nearest_Cu_site_A": 0.07, "Bader_charge_e": 0.72, "moment_muB": 3.84}, "emptiest_Cu_site_before_it_was_emptied": {"height_A": -1.56, "neighbours_A": {"Cu": [2.5, 2.5, 2.5, 2.52, 2.52, 2.52, 2.52, 2.52, 2.52]}, "next_atom_beyond_those_A": 3.13, "Voronoi_volume_A3": 13.8}, "nearest_atom_to_that_site_now_A": 2.4, "Mn_to_that_A": 4.31, "over_the_lowest_form_eV": {"r²SCAN+rVV10": 0.09}}, {"form": "C", "Mn": {"height_A": -3.52, "neighbours_A": {"Cu": [2.5, 2.53, 2.53, 2.54, 2.54, 2.55, 2.55, 2.55, 2.56, 2.57, 2.57, 2.57]}, "next_atom_beyond_those_A": 3.5, "Voronoi_volume_A3": 11.7, "from_the_nearest_Cu_site_A": 0.07, "Bader_charge_e": 0.73, "moment_muB": 3.84}, "emptiest_Cu_site_before_it_was_emptied": {"height_A": -1.56, "neighbours_A": {"Cu": [2.5, 2.5, 2.5, 2.52, 2.52, 2.52, 2.52, 2.52, 2.52]}, "next_atom_beyond_those_A": 3.13, "Voronoi_volume_A3": 13.8}, "nearest_atom_to_that_site_now_A": 2.41, "Mn_to_that_A": 4.31, "over_the_lowest_form_eV": {"r²SCAN+rVV10": 0.09}}, {"form": "D", "Mn": {"height_A": -3.53, "neighbours_A": {"Cu": [2.51, 2.51, 2.53, 2.54, 2.54, 2.54, 2.54, 2.54, 2.54, 2.56, 2.57, 2.57]}, "next_atom_beyond_those_A": 3.51, "Voronoi_volume_A3": 11.6, "from_the_nearest_Cu_site_A": 0.06, "Bader_charge_e": 0.71, "moment_muB": 3.81}, "emptiest_Cu_site_before_it_was_emptied": {"height_A": -1.56, "neighbours_A": {"Cu": [2.5, 2.5, 2.5, 2.52, 2.52, 2.52, 2.52, 2.52, 2.52]}, "next_atom_beyond_those_A": 3.13, "Voronoi_volume_A3": 13.8}, "nearest_atom_to_that_site_now_A": 2.42, "Mn_to_that_A": 3.51, "over_the_lowest_form_eV": {"r²SCAN+rVV10": 0.1}}, {"form": "E", "Mn": {"height_A": -3.53, "neighbours_A": {"Cu": [2.5, 2.5, 2.51, 2.51, 2.54, 2.56, 2.57, 2.6, 2.6, 2.62, 2.64]}, "next_atom_beyond_those_A": 3.32, "Voronoi_volume_A3": 12.9, "from_the_nearest_Cu_site_A": 0.15, "Bader_charge_e": 0.75, "moment_muB": 3.94}, "emptiest_Cu_site_before_it_was_emptied": {"height_A": -3.59, "neighbours_A": {"Cu": [2.5, 2.5, 2.5, 2.51, 2.51, 2.51, 2.52, 2.52, 2.52, 2.52, 2.52, 2.52]}, "next_atom_beyond_those_A": 3.55, "Voronoi_volume_A3": 11.2}, "nearest_atom_to_that_site_now_A": 2.39, "Mn_to_that_A": 2.39, "over_the_lowest_form_eV": {"r²SCAN+rVV10": 0.18}}, {"form": "F", "Mn": {"height_A": -3.53, "neighbours_A": {"Cu": [2.52, 2.52, 2.52, 2.54, 2.54, 2.56, 2.56, 2.56, 2.56, 2.56, 2.57, 2.57]}, "next_atom_beyond_those_A": 3.5, "Voronoi_volume_A3": 11.7, "from_the_nearest_Cu_site_A": 0.06, "Bader_charge_e": 0.73, "moment_muB": 3.84}, "emptiest_Cu_site_before_it_was_emptied": {"height_A": -3.59, "neighbours_A": {"Cu": [2.5, 2.5, 2.5, 2.51, 2.51, 2.51, 2.52, 2.52, 2.52, 2.52, 2.52, 2.52]}, "next_atom_beyond_those_A": 3.55, "Voronoi_volume_A3": 11.2}, "nearest_atom_to_that_site_now_A": 2.45, "Mn_to_that_A": 4.36, "over_the_lowest_form_eV": {"r²SCAN+rVV10": 0.21}}], "lowest_form_over_the_lowest_state_of_Mn_here_eV": {"r²SCAN+rVV10": 0.95, "rev-vdW-DF2": 0.82, "RPBE+D4": 1.15}, "main_hops": [{"hop": 1, "between_forms": ["E", "D"], "atoms_that_move_A": [["Cu", 2.31]], "Cu_at_the_top": {"height_A": -2.55, "neighbours_A": {"Cu": [2.34, 2.34, 2.36, 2.36, 2.65, 2.71, 2.77], "Mn": [2.67]}, "next_atom_beyond_those_A": 3.19, "Voronoi_volume_A3": 15.0, "Bader_charge_e": -0.0, "moment_muB": 0.02}, "top_over_its_two_ends_eV": {"r²SCAN+rVV10": [0.44, 0.52]}, "top_over_the_lowest_form_eV": {"r²SCAN+rVV10": 0.63}}, {"hop": 2, "between_forms": ["one that isn't listed", "D"], "atoms_that_move_A": [["Cu", 2.31]], "Cu_at_the_top": {"height_A": -2.55, "neighbours_A": {"Cu": [2.34, 2.34, 2.36, 2.36, 2.65, 2.72, 2.77], "Mn": [2.67]}, "next_atom_beyond_those_A": 3.18, "Voronoi_volume_A3": 15.0, "Bader_charge_e": -0.0, "moment_muB": 0.02}, "top_over_the_lowest_form_eV": {"r²SCAN+rVV10": 0.63}}, {"hop": 3, "between_forms": ["E", "E"], "atoms_that_move_A": [["Mn", 2.25]], "Mn_at_the_top": {"height_A": -3.38, "neighbours_A": {"Cu": [2.35, 2.41, 2.43, 2.48, 2.64, 2.64, 2.83, 2.83]}, "next_atom_beyond_those_A": 3.08, "Voronoi_volume_A3": 14.7, "Bader_charge_e": 0.82, "moment_muB": 4.1}, "top_over_its_two_ends_eV": {"r²SCAN+rVV10": [0.5, 0.5]}, "top_over_the_lowest_form_eV": {"r²SCAN+rVV10": 0.68}}, {"hop": 4, "between_forms": ["C", "F"], "atoms_that_move_A": [["Cu", 2.38]], "Cu_at_the_top": {"height_A": -2.51, "neighbours_A": {"Cu": [2.34, 2.34, 2.34, 2.35, 2.68, 2.68, 2.71, 2.71]}, "next_atom_beyond_those_A": 3.22, "Voronoi_volume_A3": 14.9, "Bader_charge_e": 0.04, "moment_muB": 0.01}, "top_over_its_two_ends_eV": {"r²SCAN+rVV10": [0.6, 0.48]}, "top_over_the_lowest_form_eV": {"r²SCAN+rVV10": 0.69}}], "lowest_route_along_[-101]": {"hops_in_a_repeat": 9, "repeat_A": {"[-101]": 1.26, "[1-21]": 2.18}, "highest_hop": 4, "migration_barrier_eV": {"r²SCAN+rVV10": 0.69, "rev-vdW-DF2": 0.66, "RPBE+D4": 0.88}}, "lowest_route_along_[1-21]": {"hops_in_a_repeat": 9, "repeat_A": {"[-101]": 1.26, "[1-21]": 2.18}, "highest_hop": 4, "migration_barrier_eV": {"r²SCAN+rVV10": 0.69, "rev-vdW-DF2": 0.66, "RPBE+D4": 0.88}}}, {"defect": "Mn as an interstitial, or on a site beside an interstitial Cu atom", "searched": {"PET-OMAT": {"starts": 106, "forms": 14, "paths": 265}, "r²SCAN+rVV10": {"forms": 12, "paths": 1, "further_tops_looked_at": 3}}, "forms": [{"form": "A", "Mn": {"height_A": -1.38, "neighbours_A": {"Cu": [2.55, 2.55, 2.58, 2.58, 2.59, 2.59, 2.68, 2.68, 2.71]}, "next_atom_beyond_those_A": 2.99, "Voronoi_volume_A3": 15.4, "from_the_nearest_Cu_site_A": 0.2, "Bader_charge_e": 0.72, "moment_muB": 4.2}, "Cu_atom_farthest_off_a_site": {"height_A": -0.0, "neighbours_A": {"B": [2.25, 2.4, 2.41], "N": [2.29, 2.3, 2.45], "Cu": [2.29, 2.29, 2.38]}, "next_atom_beyond_those_A": 2.99, "Voronoi_volume_A3": 12.8, "from_the_nearest_Cu_site_A": 2.07}, "Mn_to_that_A": 2.99, "host_atoms_well_off_their_sites": 1, "over_the_lowest_form_eV": {"r²SCAN+rVV10": 0.0}}, {"form": "B", "Mn": {"height_A": -1.38, "neighbours_A": {"Cu": [2.55, 2.55, 2.55, 2.56, 2.57, 2.58, 2.67, 2.67, 2.7], "N": [3.03]}, "next_atom_beyond_those_A": 3.4, "Voronoi_volume_A3": 15.2, "from_the_nearest_Cu_site_A": 0.18, "Bader_charge_e": 0.7, "moment_muB": 4.19}, "Cu_atom_farthest_off_a_site": {"height_A": 0.01, "neighbours_A": {"N": [2.26, 2.35, 2.38], "Cu": [2.29, 2.32, 2.33], "B": [2.3, 2.33, 2.4]}, "next_atom_beyond_those_A": 3.21, "Voronoi_volume_A3": 12.9, "from_the_nearest_Cu_site_A": 2.07}, "Mn_to_that_A": 4.14, "host_atoms_well_off_their_sites": 1, "over_the_lowest_form_eV": {"r²SCAN+rVV10": 0.06}}, {"form": "C", "Mn": {"height_A": -0.03, "neighbours_A": {"Cu": [2.36, 2.36, 2.36], "N": [2.37, 2.37, 2.37], "B": [2.43, 2.43, 2.43]}, "next_atom_beyond_those_A": 3.26, "Voronoi_volume_A3": 13.7, "from_the_nearest_Cu_site_A": 2.11, "Bader_charge_e": 0.85, "moment_muB": 4.05}, "over_the_lowest_form_eV": {"r²SCAN+rVV10": 0.3}}], "lowest_form_over_the_lowest_state_of_Mn_here_eV": {"r²SCAN+rVV10": 1.21, "rev-vdW-DF2": 1.21, "RPBE+D4": 1.45}, "main_hops": [{"hop": 1, "between_forms": ["C", "C"], "atoms_that_move_A": [["Mn", 2.52]], "Mn_at_the_top": {"height_A": -0.04, "neighbours_A": {"B": [2.16], "Cu": [2.32, 2.36, 2.37], "N": [2.34, 2.45, 2.48]}, "next_atom_beyond_those_A": 3.02, "Voronoi_volume_A3": 14.4, "Bader_charge_e": 0.85, "moment_muB": 4.1}, "top_over_its_two_ends_eV": {"r²SCAN+rVV10": [0.17, 0.17]}, "top_over_the_lowest_form_eV": {"r²SCAN+rVV10": 0.48}}], "lowest_route_along_[-101]": {"hops_in_a_repeat": 1, "repeat_A": {"[-101]": 1.26, "[1-21]": 2.18}, "highest_hop": 1, "migration_barrier_eV": {"r²SCAN+rVV10": 0.48, "rev-vdW-DF2": 0.45}}, "lowest_route_along_[1-21]": {"hops_in_a_repeat": 1, "repeat_A": {"[-101]": 1.26, "[1-21]": 2.18}, "highest_hop": 1, "migration_barrier_eV": {"r²SCAN+rVV10": 0.48, "rev-vdW-DF2": 0.45}}}], "result": {"in the perfect crystal": {"carried_in_r²SCAN+rVV10_by": "Mn in place of Cu, with one Cu vacancy", "activation_energy_eV": {"r²SCAN+rVV10": 2.01, "rev-vdW-DF2": 1.8, "RPBE+D4": 2.47}}, "along [-101]": {"carried_in_r²SCAN+rVV10_by": "Mn in place of Cu, with one Cu vacancy", "activation_energy_eV": {"r²SCAN+rVV10": 1.64, "rev-vdW-DF2": 1.49}}, "along [1-21]": {"carried_in_r²SCAN+rVV10_by": "Mn in place of Cu, with one Cu vacancy", "activation_energy_eV": {"r²SCAN+rVV10": 1.64, "rev-vdW-DF2": 1.49}}, "segregation_energy_eV_negative_if_bound": {"r²SCAN+rVV10": -0.09, "rev-vdW-DF2": 0.0, "RPBE+D4": -0.15}, "easiest_top_over_the_lowest_state_in_the_perfect_crystal_eV": {"r²SCAN+rVV10": 1.55, "rev-vdW-DF2": 1.49}, "easiest_direction_less_the_perfect_crystal_eV": {"r²SCAN+rVV10": -0.37, "rev-vdW-DF2": -0.32}, "agreement": "The methods agree on the sign. In r²SCAN+rVV10 and rev-vdW-DF2 the activation energy is lower along the interface. They span 0.05 eV, or 14% of the largest.", "with_the_segregation_energy_counted": {"about": "That difference plus the segregation energy is the change in the activation energy of the flux of Mn, while it's dilute and in equilibrium with the perfect crystal. A strongly bound one soon fills its sites, and then gains less.", "easiest_direction_less_the_perfect_crystal_eV": {"r²SCAN+rVV10": -0.46, "rev-vdW-DF2": -0.32}, "agreement": "The methods agree on the sign. In r²SCAN+rVV10 and rev-vdW-DF2 that flux has a lower activation energy along the interface. They span 0.14 eV, or 30% of the largest."}, "log10_rates": {"about": "The common logarithm of (kT/h) exp(−E/kT), per second, with that activation energy as E. The prefactor is assumed, and entropies and correlation are left out, so it may be off by a few powers of ten.", "at_100_C": {"easiest direction": {"r²SCAN+rVV10": -9.3, "rev-vdW-DF2": -7.2, "spread": 2.1}, "perfect crystal": {"r²SCAN+rVV10": -14.3, "rev-vdW-DF2": -11.4, "RPBE+D4": -20.5, "spread": 9.1}}, "at_400_C": {"easiest direction": {"r²SCAN+rVV10": 0.9, "rev-vdW-DF2": 2.0, "spread": 1.1}, "perfect crystal": {"r²SCAN+rVV10": -1.9, "rev-vdW-DF2": -0.3, "RPBE+D4": -5.3, "spread": 5.0}}}}, "structures": {"of": "Mn in place of Cu, with one Cu vacancy, at the interface, relaxed in r²SCAN+rVV10", "cell_A": [[7.5523, 4.3603, 0.0], [-7.5523, 4.3603, 0.0], [-1.2587, 0.7267, 21.7757]], "interface_at_z_A": 10.89, "symbols": "B N B N B N B N B N B N B N B N B N B N B N B N Cu Cu Cu Cu Cu Cu Cu Cu Cu Cu Cu Cu B N B N B N B N B N B N B N B N B N B N B N B N Cu Cu Cu Cu Cu Cu Cu Cu Cu Cu Cu Cu Cu Cu Cu Cu Cu Cu Cu Cu Cu Cu Cu Cu Cu Cu Cu Cu Cu Cu Cu Cu Cu Cu Cu Cu Cu Cu Cu Cu Cu Cu Cu Cu Cu Cu Cu Cu Cu Cu Cu Cu Cu Cu Cu Cu Cu Cu Cu Cu Cu Cu Cu Cu Cu Cu Cu Cu Cu Cu Mn", "lowest_form_A": [[-5.01, 4.34, 15.72], [-2.49, 2.89, 15.72], [-6.27, 6.52, 15.72], [-3.75, 5.07, 15.72], [-1.23, 2.16, 15.72], [1.28, 0.71, 15.72], [-2.49, 4.34, 15.72], [0.03, 2.89, 15.72], [-3.75, 6.52, 15.72], [-1.23, 5.07, 15.72], [0.03, 4.34, 15.72], [2.54, 2.89, 15.72], [-1.23, 6.52, 15.72], [1.28, 5.07, 15.72], [-2.49, 8.7, 15.72], [0.03, 7.25, 15.72], [2.54, 4.34, 15.72], [5.06, 2.89, 15.72], [1.28, 6.52, 15.72], [3.8, 5.07, 15.72], [0.03, 8.7, 15.72], [2.54, 7.25, 15.72], [3.8, 6.52, 15.72], [6.32, 5.07, 15.72], [-2.49, 2.89, 18.84], [-3.75, 5.07, 18.84], [1.28, 0.71, 18.84], [0.03, 2.89, 18.84], [-1.23, 5.07, 18.84], [2.54, 2.89, 18.84], [1.28, 5.07, 18.84], [0.03, 7.25, 18.84], [5.06, 2.89, 18.84], [3.8, 5.07, 18.84], [2.54, 7.25, 18.84], [6.32, 5.07, 18.84], [-2.49, 2.89, 12.45], [-5.01, 4.34, 12.37], [-3.74, 5.07, 12.43], [-6.27, 6.52, 12.46], [1.28, 0.71, 12.43], [-1.23, 2.16, 12.45], [0.02, 2.89, 12.45], [-2.49, 4.34, 12.45], [-1.23, 5.07, 12.45], [-3.75, 6.52, 12.47], [2.54, 2.89, 12.45], [0.03, 4.34, 12.45], [1.28, 5.07, 12.45], [-1.23, 6.52, 12.46], [0.03, 7.25, 12.45], [-2.49, 8.7, 12.47], [5.06, 2.89, 12.46], [2.54, 4.34, 12.46], [3.8, 5.07, 12.46], [1.28, 6.52, 12.46], [2.54, 7.24, 12.43], [0.03, 8.7, 12.47], [6.32, 5.07, 12.46], [3.8, 6.52, 12.47], [-5.01, 4.34, 20.87], [-2.5, 2.89, 1.14], [-5.01, 4.35, 3.2], [-3.76, 3.62, 5.26], [-2.5, 2.9, 7.3], [-6.27, 6.52, 20.87], [-3.76, 5.07, 1.14], [-6.27, 6.53, 3.2], [-5.01, 5.8, 5.26], [-3.76, 5.07, 7.31], [-6.29, 6.56, 9.32], [-1.23, 2.16, 20.87], [1.28, 0.71, 1.14], [-1.24, 2.17, 3.2], [0.02, 1.45, 5.26], [1.28, 0.72, 7.31], [-1.25, 2.15, 9.31], [-2.49, 4.34, 20.87], [0.02, 2.89, 1.15], [-2.5, 4.34, 3.2], [-1.24, 3.62, 5.26], [0.01, 2.92, 7.33], [-2.46, 4.34, 9.31], [-3.75, 6.52, 20.87], [-1.24, 5.07, 1.15], [-3.75, 6.52, 3.2], [-2.49, 5.79, 5.26], [-1.21, 5.07, 7.33], [-3.74, 6.56, 9.32], [0.03, 4.34, 20.87], [2.54, 2.89, 1.14], [0.02, 4.35, 3.2], [1.28, 3.62, 5.26], [2.53, 2.9, 7.3], [-1.23, 6.52, 20.87], [1.28, 5.07, 1.15], [-1.24, 6.52, 3.2], [0.02, 5.8, 5.26], [1.26, 5.05, 7.33], [-1.25, 6.54, 9.32], [-2.49, 8.7, 20.87], [0.02, 7.25, 1.14], [-2.5, 8.71, 3.2], [-1.23, 7.98, 5.25], [0.02, 7.25, 7.3], [-2.5, 8.71, 9.33], [2.54, 4.34, 20.87], [5.06, 2.89, 1.14], [2.54, 4.34, 3.2], [3.8, 3.61, 5.25], [5.06, 2.89, 7.28], [2.55, 4.35, 9.32], [1.28, 6.52, 20.87], [3.8, 5.07, 1.14], [1.28, 6.53, 3.2], [2.53, 5.8, 5.26], [3.79, 5.07, 7.28], [1.26, 6.5, 9.31], [0.03, 8.7, 20.87], [2.54, 7.25, 1.14], [0.02, 8.71, 3.2], [1.28, 7.98, 5.26], [2.53, 7.26, 7.31], [-0.01, 8.71, 9.32], [3.8, 6.52, 20.87], [6.32, 5.07, 1.14], [3.8, 6.53, 3.2], [5.05, 5.8, 5.25], [6.31, 5.08, 7.28], [3.81, 6.5, 9.32], [-5.01, 4.35, 9.57]], "top_of_the_easiest_route_A": [[-5.01, 4.34, 15.72], [-2.49, 2.89, 15.72], [-6.27, 6.52, 15.72], [-3.75, 5.07, 15.72], [-1.23, 2.16, 15.72], [1.28, 0.71, 15.72], [-2.49, 4.34, 15.72], [0.03, 2.89, 15.72], [-3.75, 6.52, 15.72], [-1.23, 5.07, 15.72], [0.03, 4.34, 15.72], [2.54, 2.89, 15.72], [-1.23, 6.52, 15.72], [1.28, 5.07, 15.72], [-2.49, 8.7, 15.72], [0.03, 7.25, 15.72], [2.54, 4.34, 15.72], [5.06, 2.89, 15.72], [1.28, 6.52, 15.72], [3.8, 5.07, 15.72], [0.03, 8.7, 15.72], [2.54, 7.25, 15.72], [3.8, 6.52, 15.72], [6.32, 5.07, 15.72], [-2.49, 2.89, 18.84], [-3.75, 5.07, 18.84], [1.28, 0.71, 18.84], [0.03, 2.89, 18.84], [-1.23, 5.07, 18.84], [2.54, 2.89, 18.84], [1.28, 5.07, 18.84], [0.03, 7.25, 18.84], [5.06, 2.89, 18.84], [3.8, 5.07, 18.84], [2.54, 7.25, 18.84], [6.32, 5.07, 18.84], [-2.49, 2.89, 12.43], [-5.01, 4.34, 12.42], [-3.75, 5.07, 12.43], [-6.27, 6.52, 12.44], [1.28, 0.71, 12.42], [-1.24, 2.16, 12.43], [0.03, 2.89, 12.43], [-2.49, 4.34, 12.44], [-1.23, 5.07, 12.44], [-3.75, 6.52, 12.44], [2.54, 2.89, 12.44], [0.02, 4.34, 12.45], [1.28, 5.07, 12.44], [-1.24, 6.52, 12.46], [0.02, 7.25, 12.44], [-2.5, 8.7, 12.45], [5.06, 2.89, 12.44], [2.54, 4.34, 12.45], [3.8, 5.07, 12.44], [1.28, 6.52, 12.46], [2.54, 7.25, 12.43], [0.02, 8.7, 12.42], [6.32, 5.07, 12.43], [3.8, 6.52, 12.44], [-5.01, 4.35, 20.87], [-2.5, 2.91, 1.14], [-5.02, 4.37, 3.22], [-3.78, 3.65, 5.27], [-4.95, 4.16, 9.48], [-6.27, 6.53, 20.87], [-3.76, 5.09, 1.15], [-6.28, 6.55, 3.21], [-5.04, 5.82, 5.28], [-3.88, 5.1, 7.34], [-1.23, 2.17, 20.87], [1.28, 0.73, 1.16], [-1.23, 2.19, 3.2], [0.04, 1.47, 5.29], [1.28, 1.38, 8.38], [-1.14, 2.09, 9.35], [-2.49, 4.35, 20.87], [0.02, 2.91, 1.14], [-2.5, 4.37, 3.2], [-1.24, 3.66, 5.22], [0.03, 2.99, 7.23], [-2.49, 4.29, 9.42], [-3.75, 6.53, 20.87], [-1.24, 5.09, 1.14], [-3.76, 6.54, 3.2], [-2.53, 5.82, 5.27], [-1.27, 5.12, 7.3], [-3.83, 6.47, 9.3], [0.02, 4.35, 20.87], [2.54, 2.91, 1.15], [0.02, 4.38, 3.18], [1.29, 3.67, 5.22], [2.56, 2.98, 7.22], [0.01, 4.3, 9.29], [-1.23, 6.53, 20.87], [1.28, 5.09, 1.14], [-1.25, 6.54, 3.22], [0.02, 5.84, 5.27], [1.28, 5.11, 7.3], [-1.29, 6.44, 9.36], [-2.49, 8.71, 20.88], [0.02, 7.27, 1.16], [-2.49, 8.72, 3.19], [-1.23, 8.0, 5.29], [0.03, 7.28, 7.36], [-2.5, 8.64, 9.34], [2.54, 4.35, 20.87], [5.05, 2.9, 1.14], [2.54, 4.38, 3.19], [3.81, 3.65, 5.22], [5.05, 2.91, 7.31], [2.52, 4.29, 9.29], [1.29, 6.53, 20.87], [3.8, 5.09, 1.14], [1.28, 6.56, 3.22], [2.56, 5.84, 5.28], [3.82, 5.08, 7.3], [1.27, 6.44, 9.38], [0.02, 8.71, 20.88], [2.54, 7.27, 1.16], [0.02, 8.73, 3.23], [1.27, 8.03, 5.32], [2.5, 7.29, 7.36], [-0.03, 8.52, 9.49], [3.8, 6.53, 20.87], [6.32, 5.08, 1.15], [3.81, 6.55, 3.21], [5.09, 5.81, 5.26], [6.44, 5.07, 7.36], [3.83, 6.42, 9.42], [-2.49, 2.91, 7.36]]}, "notes_on_the_results": {"doubts": ["For Mn as an interstitial, or on a site beside an interstitial Cu atom, at the interface: in RPBE+D4, the point that the search took for its top along [-101] lies under its lowest form or another point of that route, so no barrier is given, nor any value that this route might decide.", "For Mn as an interstitial, or on a site beside an interstitial Cu atom, at the interface: in RPBE+D4, the point that the search took for its top along [1-21] lies under its lowest form or another point of that route, so no barrier is given, nor any value that this route might decide."]}, "run_times": ["r²SCAN+rVV10 stresses of the perfect crystal, for its lattice, in the DFT code (1 atoms): 5 s on 16 vCPUs (AMD EPYC).", "search for forms and paths on the learned potential PET-OMAT, 17 runs (107 to 133 atoms): 2 to 1,788 s each on 8 vCPUs (AMD EPYC, Intel Xeon).", "search for forms and paths on the learned potential PET-OMAT, 3 runs (131 to 133 atoms): 2 to 785 s each on 16 vCPUs (AMD EPYC).", "r²SCAN+rVV10 relaxations of forms, paths and saddles in the DFT code, 31 runs (131 to 133 atoms): 228 to 1,729 s each on 16 vCPUs (AMD EPYC, AMD EPYC 9755, Intel Xeon, Intel Xeon 6975P-C).", "r²SCAN+rVV10 single point, with a search for lower electronic states, in the DFT code, 7 runs (108 to 132 atoms): 521 to 790 s each on 16 vCPUs (AMD EPYC 9755, Intel Xeon, Intel Xeon 6975P-C).", "rev-vdW-DF2 stresses of the perfect crystal, for its lattice, in the DFT code (1 atoms): 6 s on 16 vCPUs (AMD EPYC).", "rev-vdW-DF2 single point, with a search for lower electronic states, in the DFT code, 15 runs (107 to 133 atoms): 24 to 65 s each on one H100.", "RPBE+D4 stresses of the perfect crystal, for its lattice, in the DFT code (1 atoms): 6 s on 16 vCPUs (AMD EPYC).", "RPBE+D4 single point, with a search for lower electronic states, in the DFT code, 17 runs (107 to 133 atoms): 22 to 33 s each on one H100.", "r²SCAN+rVV10 single point, with a search for lower electronic states, in the DFT code, 21 runs (107 to 133 atoms): 27 to 47 s each on one H100.", "rev-vdW-DF2 single point, with a search for lower electronic states, in the DFT code, 4 runs (108 to 131 atoms): 444 to 1,143 s each on 16 vCPUs (Intel Xeon, Intel Xeon 6975P-C).", "RPBE+D4 single point, with a search for lower electronic states, in the DFT code, 2 runs (108 to 131 atoms): 288 to 404 s each on 16 vCPUs (AMD EPYC, Intel Xeon).", "r²SCAN+rVV10 single point, with a search for lower electronic states, in the DFT code, 2 runs (108 to 132 atoms): 32 to 35 s each on one H200.", "rev-vdW-DF2 single point, with a search for lower electronic states, in the DFT code, 2 runs (108 to 132 atoms): 24 s each on one H200.", "RPBE+D4 single point, with a search for lower electronic states, in the DFT code, 2 runs (108 to 132 atoms): 24 to 27 s each on one H200.", "r²SCAN+rVV10 relaxations of forms, paths and saddles in the DFT code, 12 runs (107 to 108 atoms): 327 to 1,290 s each on 8 vCPUs (AMD EPYC, Intel Xeon)."]}